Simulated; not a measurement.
{"material": "amorphous WO₃", "defect": "P in place of O", "method": "These results are calculated by density functional theory, in the hybrid HSE06 unless a key names another functional. The film is modelled by 6 periodic cells, with no surface, which were chosen from 7 for a low energy and a wide gap. First the learned potential PET-MAD-S 1.6 quenched them from the melt at about 70 K/ps, with springs to keep hot anions from pairing. r²SCAN then aged each by keeping whichever of over 100 local disturbances lowered it, and r²SCAN+rVV10 relaxed it to zero stress. Plain r²SCAN then relaxed its atoms once more. Each site is a random O atom of a cell. The film only relaxes about the defect, and isn't melted or annealed with it, so an impurity that was there during growth may be bonded otherwise. Our plane-wave PAW DFT code relaxed each charge at fixed volume and spin, first in r²SCAN (500 eV) from distorted starts and from the neighbouring charges' structures, and then in HSE06 (450 eV) from the best of those, at Γ. Spin–orbit coupling and zero-point motion are left out. Charged cells have Kumagai and Oba's correction, and vertical levels that of Gake et al., both in our own code, with the film's dielectric constants from perturbation theory in r²SCAN, at Γ in one to three of its cells. A carrier that is trapped away from the defect gets a point charge of its own, even in a neutral cell. Where such a neutral has one pair and no spin, the defect's point charge is shifted by the dipole of the ions' moves. With a distant carrier the correction is rough, and can be off by more than the error stated below.", "known_error": "In our tests, mostly on vacancies, H and main-group guests in oxides and nitrides, a site's thermodynamic level in HSE06 moved by 0.05 eV in VASP at the same structures (root mean square), by 0.2 in a cell four times as large, and by 0.2 with 60% more starts, which moved a mean of six sites by 0.1. Most hardly moved, and a few by 1 eV or more. Those starts moved HSE06's vertical levels by 0.4 eV, and formation energies in both HSE06 and r²SCAN by 0.2, apart from two sites in Si₃N₄. Where we compared them, HSE06's gaps of such cells lay from about 1.5 eV under measured ones (SiO₂ and AlN) to about 1 over (Nb₂O₅), so whether a level near an edge is in a real film's gap isn't settled.", "check_against_measurements": "In HSE06, eleven vertical levels in amorphous oxides were 0.9 eV from measured absorption, photoemission and detrapping energies (root mean square), which misses our bar of 0.6, though an absorption also has the attraction that these leave out. The error in a change was 1.2 eV, against 2.1 for predicting none. HSE06's thermodynamic levels in two silicate glasses failed against redox potentials in melts: under 80% of pairs were in order, and changes were worse than predicting none. A melt compensates each charge and these cells don't, and the errors follow the defect's charge, by about 1 eV for each unit.", "definitions": "A level is the Fermi level at which two relaxed charges are equal in energy, whatever barrier lies between them. A vertical level keeps the atoms of its first charge, and has no attraction between electron and hole. Each method's edges are its own highest filled and lowest empty levels of the same cell with nothing added. They can be tail states, and they and the film's own traps can lie on the miscoordinated atoms that a fast quench leaves. U is the level at which a charge gains an electron less that at which it loses one. It is given only at sites where every carrier is on or beside the defect, so its mean needn't be the difference of the mean levels. A carrier counts as spread if under about half of it lies in a sphere of 15 atoms' volume. So small a cell can't hold a shallow, hydrogen-like state. A state with no unpaired electron is spin-restricted. Some vertical levels' final states were also tried with two unpaired electrons, of parallel or opposed spins, and the lowest that is on or beside the defect counts. Each method has its own state of each charge, which is the lowest that it found before any correction, except that one with a spread carrier has to be 0.7 eV lower to count, and one with a carrier trapped elsewhere 0.5 eV. Charges that weren't tried can be lower, as the film itself can trap further carriers. A bond is any contact within 0.45 Å of the covalent radii's sum that no third atom bridges at over 80°. But two cations, or two anions, that have two N or O neighbours in common count as bonded only if they share a filled orbital near the gap. Formation energies have the Fermi level at the method's own valence edge, and exchange atoms with black P and O₂ molecules. They leave out what the glass itself gained, where undoing the defect shows a gain.", "charges_tried": ["+1", "0", "−1"], "sites": 6, "levels": [{"charges": "+1/0", "above_valence_edge_in_hse06_ev": {"mean": 3.26, "standard_deviation": 0.19, "sites": 6}, "below_conduction_edge_in_hse06_ev": {"mean": 0.51, "standard_deviation": 0.15, "sites": 6}, "above_valence_edge_by_site_in_hse06_ev": [3.55, 3.36, 2.99, 3.22, 3.26, 3.17], "above_valence_edge_where_all_carriers_are_on_or_beside_the_defect_in_hse06_ev": {"mean": 3.1, "standard_deviation": 0.16, "sites": 2}, "above_valence_edge_in_r2scan_ev": null, "notes_on_hse06": ["At 3 of the 6 sites a carrier lies mainly on the film's atoms beyond the defect's first neighbours at charge 0, in a trap that the film has anyway or that the defect made.", "At 1 of the 6 sites a carrier lies mainly on the film's atoms beyond the defect's first neighbours at charge +1 and 0, in a trap that the film has anyway or that the defect made.", "At 1 of the 6 sites the spin changes on the atoms beside the P, and hardly on the P itself."]}, {"charges": "0/−1", "above_valence_edge_in_hse06_ev": null, "below_conduction_edge_in_hse06_ev": null, "above_valence_edge_by_site_in_hse06_ev": [null, 4.02, 2.28, 3.48, 3.51, 3.59], "above_valence_edge_where_all_carriers_are_on_or_beside_the_defect_in_hse06_ev": {"mean": 2.88, "standard_deviation": 0.84, "sites": 2}, "above_valence_edge_in_r2scan_ev": null, "notes_on_hse06": ["At 2 of the 6 sites a carrier lies mainly on the film's atoms beyond the defect's first neighbours at charge 0, in a trap that the film has anyway or that the defect made.", "At 1 of the 6 sites there is no value, as our model of point charges can't reliably place the carriers of charge −1.", "At 1 of the 6 sites it lies above the conduction edge, so charge −1 is at best metastable.", "At 1 of the 6 sites the spin changes on the atoms beside the P, and hardly on the P itself.", "At 1 of the 6 sites a carrier lies mainly on the film's atoms beyond the defect's first neighbours at charge 0 and −1, in a trap that the film has anyway or that the defect made."]}, {"charges": "+1/−1", "above_valence_edge_in_hse06_ev": null, "below_conduction_edge_in_hse06_ev": null, "above_valence_edge_by_site_in_hse06_ev": [null, 3.69, 2.63, 3.35, 3.38, 3.38], "above_valence_edge_where_all_carriers_are_on_or_beside_the_defect_in_hse06_ev": {"mean": 3.26, "standard_deviation": 0.45, "sites": 4}, "above_valence_edge_in_r2scan_ev": null, "notes_on_hse06": ["At 1 of the 6 sites there is no value, as our model of point charges can't reliably place the carriers of charge −1.", "At 1 of the 6 sites a carrier lies mainly on the film's atoms beyond the defect's first neighbours at charge −1, in a trap that the film has anyway or that the defect made."]}], "vertical_levels": [{"from_charge": "0", "to_charge": "+1", "above_valence_edge_in_hse06_ev": {"mean": 1.18, "standard_deviation": 1.18, "sites": 2}, "below_conduction_edge_in_hse06_ev": {"mean": 2.54, "standard_deviation": 1.0, "sites": 2}, "above_valence_edge_by_site_in_hse06_ev": [null, null, 0.35, 2.02, null, null], "notes_on_hse06": ["At 4 of the 6 sites there is no value, as a carrier lay away from the defect, the orbital nearest the gap wasn't the defect's, the changed state wasn't found on it, or a calculation failed. Any mean leaves such sites out."]}, {"from_charge": "0", "to_charge": "−1", "above_valence_edge_in_hse06_ev": {"mean": 3.28, "sites": 1}, "below_conduction_edge_in_hse06_ev": {"mean": 0.31, "sites": 1}, "above_valence_edge_by_site_in_hse06_ev": [null, null, 3.28, null, null, null], "notes_on_hse06": ["At 5 of the 6 sites there is no value, as a carrier lay away from the defect, the orbital nearest the gap wasn't the defect's, the changed state wasn't found on it, a calculation failed, or a relaxed state is in doubt. Any mean leaves such sites out."]}, {"from_charge": "−1", "to_charge": "0", "above_valence_edge_in_hse06_ev": {"mean": 1.51, "standard_deviation": 0.31, "sites": 4}, "below_conduction_edge_in_hse06_ev": {"mean": 2.27, "standard_deviation": 0.26, "sites": 4}, "above_valence_edge_by_site_in_hse06_ev": [null, 1.86, 1.3, 1.22, null, 1.68], "notes_on_hse06": ["At 2 of the 6 sites there is no value, as a carrier lay away from the defect, the orbital nearest the gap wasn't the defect's, the changed state wasn't found on it, a calculation failed, or a relaxed state is in doubt. Any mean leaves such sites out."]}], "u_by_charge_in_hse06_ev": {"0": {"mean": -0.22, "standard_deviation": 0.68, "sites": 2}}, "states_in_hse06": [{"charge": "+1", "sites_by_where_its_carriers_lie": {"on or beside the defect": 5, "some trapped elsewhere in the film": 1}, "sites_where_it_is_the_lowest_of_the_charges_tried_somewhere_in_the_gap": 5, "sites_where_the_lowest_charge_is_unknown_as_one_has_no_energy": 1, "sites_by_unpaired_electrons": {"0": 5, "2": 1}, "sites_by_element_with_most_spin": {"W": 1}, "sites_with_a_new_bond_between_anions": {"O–P": 6}, "the_guests_spin_and_bonds_are_of": "the 5 of these sites with no carrier elsewhere", "bonds_of_the_added_P": {"O": {"mean_number": 1.2, "mean_length_angstrom": 1.64}, "W": {"mean_number": 1.0, "mean_length_angstrom": 2.46}}, "formation_energy_in_r2scan_ev": null}, {"charge": "0", "sites_by_where_its_carriers_lie": {"some trapped elsewhere in the film": 4, "on or beside the defect": 2}, "sites_where_it_is_the_lowest_of_the_charges_tried_somewhere_in_the_gap": 4, "sites_where_the_lowest_charge_is_unknown_as_one_has_no_energy": 1, "sites_by_unpaired_electrons": {"1": 6}, "sites_by_element_with_most_spin": {"W": 5, "P": 1}, "sites_with_a_new_bond_between_anions": {"O–P": 5}, "the_guests_spin_and_bonds_are_of": "the 2 of these sites with no carrier elsewhere", "spin_on_the_added_P_where_the_state_has_unpaired_electrons": {"mean": 0.38, "standard_deviation": 0.49, "sites": 2}, "bonds_of_the_added_P": {"W": {"mean_number": 2.0, "mean_length_angstrom": 2.44}, "O": {"mean_number": 0.5, "mean_length_angstrom": 1.66}}, "formation_energy_in_r2scan_ev": null}, {"charge": "−1", "sites_by_where_its_carriers_lie": {"on or beside the defect": 4, "some trapped elsewhere in the film": 2}, "sites_where_it_is_the_lowest_of_the_charges_tried_somewhere_in_the_gap": 4, "sites_where_the_lowest_charge_is_unknown_as_one_has_no_energy": 1, "sites_by_unpaired_electrons": {"0": 4, "2": 2}, "sites_by_element_with_most_spin": {"W": 2}, "sites_with_a_new_bond_between_anions": {"O–P": 2}, "the_guests_spin_and_bonds_are_of": "the 4 of these sites with no carrier elsewhere", "bonds_of_the_added_P": {"W": {"mean_number": 2.0, "mean_length_angstrom": 2.36}}, "formation_energy_in_r2scan_ev": null}], "film": {"cells": 6, "atoms_in_a_cell": {"O": 81, "W": 27}, "atoms_of_all_its_cells_by_number_of_bonds_in_r2scan": {"O": {"1": 110, "2": 355, "3": 20, "4": 1}, "W": {"4": 9, "5": 70, "6": 83}}, "density_in_r2scan_rvv10_g_per_cm3": 5.28, "static_dielectric_constant_in_r2scan": 15.91, "electronic_dielectric_constant_in_r2scan": 3.56, "gap_in_hse06_ev": 3.77, "gap_in_r2scan_ev": 2.71, "cells_found_to_trap_one_hole_stably_with_nothing_added_in_hse06": "6 of 6", "level_of_that_hole_above_valence_edge_in_hse06_ev": {"mean": 0.99, "standard_deviation": 0.1, "sites": 6}, "cells_found_to_trap_one_electron_stably_with_nothing_added_in_hse06": "6 of 6", "level_of_that_electron_above_valence_edge_in_hse06_ev": {"mean": 3.38, "standard_deviation": 0.18, "sites": 6}}, "run_times": ["a batch of r²SCAN relaxations in our DFT code, 90 runs (108 atoms): 14 to 954 s each on 16 vCPUs (AMD EPYC, Intel Xeon).", "a batch of HSE06 relaxations in our DFT code, 34 runs (2 to 108 atoms): 22 to 1,087 s each on 16 vCPUs (AMD EPYC).", "a batch of HSE06 single points in our DFT code, 4 runs (108 atoms): 117 to 239 s each on 16 vCPUs (AMD EPYC).", "a further r²SCAN relaxation in our DFT code (108 atoms): 63 s on 16 vCPUs (Intel Xeon).", "a further HSE06 relaxation in our DFT code, 6 runs (108 atoms): 806 to 2,796 s each on 8 vCPUs (Intel Xeon).", "a further HSE06 single point in our DFT code (108 atoms): 155 s on 16 vCPUs (Intel Xeon).", "a further r²SCAN relaxation in our DFT code, 2 runs (108 atoms): 301 to 334 s each on 8 vCPUs (Intel Xeon)."]}